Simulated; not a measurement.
{"formula": "MgPu2Cl6", "space_group": "C2/m", "property": "relaxed structure and formation energy", "method": {"name": "r²SCAN+rVV10", "program": "dft", "known_error": "On compounds of Pa to Cm in our tests, with or without rVV10, it missed over 50 measured formation enthalpies by 0.07 to 0.08 eV per atom and 147 volumes by 2.2% on average."}, "notes": ["The values with spin–orbit coupling rest on a further run, with no atom moved and the spins started along c. All the others leave it out. With Pa to Cm we haven't tested the coupling's effect on the formation energy against measurement, and it can differ much between functionals and between programs.", "The hull is built from a list of measured and predicted phases of these elements, in the same method. Most of those were relaxed by a learned potential and then loosely by DFT, which in a few left the potential's cell as it was.", "In our tests the cohesive energies of Th to Cm missed by up to 1 eV per atom.", "The density takes Pu's mass number as 244.", "A label such as Cl1 counts that element's sites, in the structure's order.", "Our list of phases has no other structure of this formula, so none was compared.", "A partly filled 5f shell has several states in r²SCAN, and a calculation can end in one that is up to 0.1 eV per atom above the lowest, with another gap and another ranking of the magnetic orders. In our tests, r²SCAN put plutonium's dihalides, Pu₂Cl₅ and Pu₂Br₅ 50 to 150 meV per atom below mixtures of the metal and the trihalide. That is doubtful, since a study of the phase diagram of Pu and PuCl₃ found no lower chloride (Los Alamos report LADC-5728).", "The moments on plutonium are the spins alone, without the orbital moment, which opposes the spin and is usually as large or larger. The real moments on plutonium, and their order, may be quite different, or they may vanish. With five 5f electrons plutonium's real moment is about 1 μB at most, and with six it is zero, so a larger spin here doesn't mean a larger real moment.", "Plutonium has no stable isotope, so this crystal is radioactive.", "With spin–orbit coupling a gap in r²SCAN+rVV10 is usually too narrow, so it needn't be nearer the real one than the gap without.", "r²SCAN+rVV10 can choose the wrong magnetic order, or give one to a crystal that really has none."], "caution": "Some of these results are doubtful; see the notes after them.", "structure": {"cell": {"a": 14.513, "b": 3.726, "c": 8.959, "beta": 103.32}, "sites": [["Mg", "2a", 0, 0, 0], ["Pu", "4i", 0.3336, 0, 0.638], ["Cl", "4i", 0.0148, 0, 0.2882], ["Cl", "4i", 0.3041, 0, 0.3196], ["Cl", "4i", 0.3798, 0, 0.9682]], "relaxed_in": "r²SCAN+rVV10", "before_relaxation": {"source": "a calculated one from the Alexandria database", "space_group": "C2/m", "cell": {"a": 15.914, "b": 3.803, "c": 9.224, "beta": 105.48}, "sites": [["Mg", "2a", 0, 0, 0], ["Pu", "4i", 0.3383, 0, 0.6425], ["Cl", "4i", 0.0238, 0, 0.2851], ["Cl", "4i", 0.287, 0, 0.3308], ["Cl", "4i", 0.3897, 0, 0.9694]]}}, "values": {"formation_energy_eV_per_atom": -2.202, "energy_above_hull_meV_per_atom": 118, "cohesive_energy_eV_per_atom": 4.1, "band_gap_eV": 0.13, "gap_is_direct": true, "least_direct_gap_eV": 0.13, "density_g_per_cm3": 5.11, "volume_Å3_per_atom": 26.19, "magnetic_order": "ferromagnetic", "kind_of_order_is_decided_in_this_method": false, "net_moment_μB_per_formula_unit": 12.0, "formation_energy_with_spin_orbit_eV_per_atom": -2.158, "band_gap_with_spin_orbit_eV": 0.0, "dimensions_of_bonding": 2, "is_polar": false, "nearest_neighbours_Å": {"Mg–Cl": 2.52, "Pu–Cl": 2.79}, "neighbours": {"Mg": "6 Cl (4 at 2.52 and 2 at 2.54 Å) [MgCl₆ octahedron, angles 85 to 95°]", "Pu": "6 Cl at 2.79 to 2.88 Å and 2 Pu at 3.56 Å [PuCl₆ octahedron, angles 77 to 101°]", "Cl1": "1 Mg at 2.54 Å and 2 Pu at 2.84 Å", "Cl2": "3 Pu (1 at 2.79 and 2 at 2.82 Å)", "Cl3": "2 Mg at 2.52 Å (95° apart) and 1 Pu at 2.88 Å"}, "shortest_distances_of_other_pairs_Å": {"Mg–Mg": 3.73}, "lowest_mixture_of_other_formulas": [{"formula": "Pu2Cl5", "space_group": "C2/c", "share_of_atoms": 0.778, "formation_energy_eV_per_atom": -2.505, "structure_is_from": "OQMD"}, {"formula": "MgCl2", "space_group": "R-3m", "share_of_atoms": 0.167, "formation_energy_eV_per_atom": -2.229, "structure_is_from": "the Materials Project"}, {"formula": "Mg", "share_of_atoms": 0.056}], "energy_above_that_mixture_meV_per_atom": 118}, "notes_on_the_results": {"notes": ["DFT reaches this structure both by itself and after a learned potential has taken the relaxation's first steps. No distortion of lower symmetry was looked for, except any that an order of spins or orbitals brings, so the crystal may be unstable against one.", "Through its 6 Cl, Mg shares edges with 2 Mg and 4 Pu. Through its 6 Cl, Pu shares edges with 2 Mg and 4 Pu.", "The strongest bonds, judged by their lengths, form layers, and the shortest contact between those is Cl–Cl at 3.56 Å.", "The formation energy is relative to hcp Mg, distorted δ-Pu (not its usual form, antiferromagnetic in r²SCAN+rVV10, unlike the real metal) and Cl₂ molecules.", "The magnetic order is undecided, since the lowest states are too close to rank with confidence.", "The band gap is direct, at a point near k = (1, 0.44, −0.49). Both edges of the gap belong to the majority spin. The valence bands are as high at a point near k = (0.11, 0.47, −0.22), to within 0.01 eV. r²SCAN puts the filled 5f levels of plutonium too high and the empty ones too low, so the real gap may be much wider than r²SCAN's, as it was by 1.5 to 2 eV in our tests of three dioxides. Here k is in the reciprocal axes of the conventional cell.", "With spin–orbit coupling it has no gap, as the valence and conduction bands, of both spins together, touch."]}, "run_times": {"relaxation_and_ground_state": ["The learned potential PET-OMat, first guess at the structure, which DFT may not use (9 atoms): 12 s on 4 vCPUs (AMD EPYC).", "r²SCAN+rVV10 single point, 7 runs (9 atoms, spin-polarised): from 72 s (60 k-points, light settings) to 3.5 min (36 k-points) on 4 vCPUs (Intel Xeon), summing to 15 min.", "r²SCAN+rVV10 single point, 18 runs (spin-polarised): from 24 s (9 atoms, 192 k-points) to 3.6 min (36 atoms, 20 k-points, light settings) on 16 vCPUs, summing to 21 min.", "r²SCAN+rVV10 relaxation, 7 runs (spin-polarised): from 26 s (9 atoms, 96 k-points, 2 steps) to 4.0 min (9 atoms, 90 k-points, 17 steps) on 16 vCPUs, summing to 12 min.", "r²SCAN+rVV10 single point with band energies, 4 runs (9 atoms, spin-polarised): from 32 s (60 k-points, bands at 20 k-points) to 94 s (192 k-points, bands at 139 k-points) on 16 vCPUs (Intel Xeon), summing to 4.7 min.", "r²SCAN+rVV10+SOC single point with band energies (9 atoms, 60 k-points, bands at 20 k-points): 70 s on 16 vCPUs (AMD EPYC).", "Together these used 11 vCPU-hours."]}}